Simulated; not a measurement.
{"formula": "NbC", "space_group": "Fm-3m", "property": "the elastic constants, and the bulk, shear and Young's moduli, in HSE06+D3", "method": {"name": "small strains in HSE06, starting from the crystal as relaxed in HSE06+D3", "program": "dft", "run_in": "HSE06+D3", "as_run": ["The DFT code strained the relaxed crystal in HSE06+D3. Its stresses are corrected for a coarse k-mesh by runs of r²SCAN+rVV10. r²SCAN has next to no gap there, so that correction is rough."], "in_general": "The crystal is relaxed in HSE06, with D3 dispersion if its ground state is in HSE06+D3 or has layers, chains or molecules, and strained slightly along each independent direction, in its magnetic order. Each cell's atoms are relaxed on a coarse k-mesh, and r²SCAN's change of stress on a fine one corrects for that, except in magnetic, correlated or nearly gapless insulators. The moduli are Hill's means at 0 K. The DFT code relaxes the crystal and each strained cell's atoms, and gives the stresses. Our own scripts combine them and fit the constants."}, "caution": "Some of these results are doubtful; see the notes after them.", "structure": {"cell": {"a": 4.409}, "sites": [["Nb", "4a", 0, 0, 0], ["C", "4b", 0.5, 0.5, 0.5]], "relaxed_in": "HSE06+D3", "starting_structure": "a measured one from the Crystallography Open Database"}, "values": {"bulk_modulus_in_HSE06+D3_in_GPa": 354, "shear_modulus_in_HSE06+D3_in_GPa": 251, "Young's_modulus_in_HSE06+D3_in_GPa": 610}, "notes_on_the_results": {"notes": ["The DFT code strained the relaxed crystal in HSE06+D3. Its stresses are corrected for a coarse k-mesh by runs of r²SCAN+rVV10. r²SCAN has next to no gap there, so that correction is rough.", "Elastic constants in GPa (atoms relaxed under strains of about 2%): C₁₁ = 816, C₁₂ = 123, C₄₄ = 202.", "A polycrystal, by Hill's mean: bulk modulus 354 GPa, shear modulus 251 GPa, Young's modulus 610 GPa, Poisson's ratio 0.21.", "With 2,744 k-points on the coarse mesh in place of 2,000, the bulk and shear moduli are 353 and 249 GPa, and single strains' stiffnesses move by up to 2%.", "Held at the hybrid's lattice and not its own, and with its atoms relaxed, r²SCAN+rVV10 gives a bulk modulus of 379 GPa and a shear modulus of 243 GPa."], "on_the_method": {"caveats": ["With 2,744 k-points on the coarse mesh in place of 2,000, the bulk and shear moduli are 353 and 249 GPa, and single strains' stiffnesses move by up to 2%."]}}, "run_times": {"this_calculation": ["r²SCAN+rVV10 relaxation in a fixed cell for the elastic constants (2 atoms, 26×26×26 k-mesh, 1 step): 13 s on 4 vCPUs (Intel Xeon).", "r²SCAN+rVV10 relaxation in a fixed cell for the elastic constants, 2 runs (2 atoms, 26×26×26 k-mesh, 1 step): 10 to 24 s each on 16 vCPUs (AMD EPYC).", "HSE06+D3 relaxation in a fixed cell for the elastic constants, 2 runs (2 atoms, 2,000 k-points, 1 step): 62 s to 1.7 min each on 16 vCPUs (AMD EPYC).", "r²SCAN+rVV10 single point for the elastic constants, 6 runs (2 atoms): from 4 s (14×14×14 k-mesh) to 44 s (26×26×26 k-mesh) on 4 vCPUs, summing to 2.0 min.", "HSE06+D3 single point for the elastic constants, 2 runs (2 atoms, 14×14×14 k-mesh): 55 s to 2.4 min each on 16 vCPUs (AMD EPYC).", "Together these used 1.9 vCPU-hours."]}}